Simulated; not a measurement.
{"formula": "Ag2CoCr2S6", "space_group": "C2/m", "property": "orbital make-up of the electronic states", "method": {"name": "r²SCAN, with Löwdin's projections of the states", "program": "our DFT code", "known_error": "In our tests on 61 crystals, our DFT code and VASP agreed within 0.05 eV on a centre and 1 point on a share nine times in ten, but another choice of orbitals often changes a share by 10 to 60% of itself, and typically moves a centre by 0.1 eV, or by 0.3 for an early metal's d and 0.7 for a metal's p."}, "notes": ["Our DFT code projects the states on free atoms' orbitals, made orthogonal by Löwdin's method, and our own script averages over energy, so counts and shares are approximate.", "A shell's centre is the mean energy of the middle 80% of its filled states, over all its element's atoms, and its marks are the means around their 10% and 90% points. Its count includes its share of the bonds, so a formally empty shell has one too.", "Energies are from the Fermi level, and states are counted down to −12 eV, or −17 for Cr 3d and S 3p. A shell may have gaps between its marks, so its centre is a mean and needn't be a level. Weight in a distant band can pull a mark far out, and the centre too.", "Densities of states are of both spins, and are converged to about 5%, except beside narrow peaks and in dips. Those at the Fermi level are averaged over about 0.1 eV, so beside a steep edge they take in its tail.", "The rest of the states lies in shells that aren't named, such as most elements' outer s, or in no orbital, as between the atoms. Most metals' empty p shells aren't projected on, so their neighbours' counts and shares take in part of that weight.", "The remaining notes are on the crystal's structure and ground state.", "r²SCAN can give a metal moments that are too large, or that the real one lacks, and can choose the wrong order."], "caution": "The crystal's structure or ground state is in some doubt; see the notes after the results.", "structure": {"cell": {"a": 5.973, "b": 9.988, "c": 7.274, "beta": 100.34}, "sites": [["Ag", "4g", 0, 0.1558, 0], ["Co", "2c", 0, 0, 0.5], ["Cr", "4h", 0, 0.3483, 0.5], ["S", "4i", 0.3507, 0, 0.6891], ["S", "8j", 0.1223, 0.163, 0.3278]], "relaxed_in": "r²SCAN", "starting_structure": "a calculated one from the Alexandria database"}, "values": {"filled_shells": {"Ag 4d": {"electrons_per_atom": 9.8, "centre_eV": -3.74, "lower_mark_eV": -5.1, "upper_mark_eV": -2.6}, "Co 3d": {"electrons_per_atom": 7.6, "centre_eV": -1.8, "lower_mark_eV": -4.2, "upper_mark_eV": -0.6}, "Cr 3d": {"electrons_per_atom": 4.7, "centre_eV": -2.52, "lower_mark_eV": -6.1, "upper_mark_eV": -0.9}, "S 3p": {"electrons_per_atom": 4.6, "centre_eV": -3.37, "lower_mark_eV": -5.7, "upper_mark_eV": -1.1}}, "states_at_the_fermi_level_per_eV_per_atom": 0.067, "mean_states_per_eV_per_atom_in_ranges_from_the_fermi_level": {"−1.5 to 0 eV": 0.77, "−0.3 to 0 eV": 0.15, "0 to 0.3 eV": 0.19, "0 to 1.5 eV": 0.16}, "shares_at_the_fermi_level_percent": {"S 3p": 62, "Cr 3d": 28, "Co 3d": 4, "Ag 4d": 2, "the rest": 5}, "states_at_the_fermi_level_per_eV_per_atom_of_its_element": {"Ag 4d": 0.007, "Co 3d": 0.027, "Cr 3d": 0.1, "S 3p": 0.076}}, "ground_state": {"method": "r²SCAN", "program": "our DFT code", "energy_above_hull_meV_per_atom": 68, "magnetic_order": "ferromagnetic", "kind_of_order_is_decided_in_this_method": false}, "notes_on_the_results": {"notes": ["Within 1.5 eV of the Fermi level the density of states, per eV and atom and averaged over about 0.1 eV, is highest (1.18) at −1.45 eV. Unaveraged, it is under 0.002, as in a gap or a very light band, from about +0.58 to +1.03 eV.", "The remaining notes are on the crystal's structure and ground state.", "The magnetic order is undecided, since the lowest states are too close to rank with confidence.", "The ground state's bands, in r²SCAN, touch or overlap only slightly, and that functional can close a real gap."]}, "run_times": {"this_property": ["Our DFT code, r²SCAN single point with density of states (11 atoms, 245 k-points, 1,521-point k-mesh for the density of states, spin-polarised): 66 s on 16 vCPUs (AMD EPYC)."]}}